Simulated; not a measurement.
{"formula": "Mo2RhPt5", "space_group": "Amm2", "property": "orbital make-up of the electronic states", "method": {"name": "r²SCAN, with Löwdin's projections of the states", "program": "our DFT code", "known_error": "In our tests on 61 crystals, our DFT code and VASP agreed within 0.05 eV on a centre and 1 point on a share nine times in ten, but another choice of orbitals often changes a share by 10 to 60% of itself, and typically moves a centre by 0.1 eV, or by 0.3 for an early metal's d and 0.7 for a metal's p."}, "notes": ["Our DFT code projects the states on free atoms' orbitals, made orthogonal by Löwdin's method, and our own script averages over energy, so counts and shares are approximate.", "A shell's centre is the mean energy of the middle 80% of its filled states, over all its element's atoms, and its marks are the means around their 10% and 90% points. Its count includes its share of the bonds, so a formally empty shell has one too.", "Energies are from the Fermi level, and states are counted down to −12 eV, or −17 for Mo 4d. A shell may have gaps between its marks, so its centre is a mean and needn't be a level. Weight in a distant band can pull a mark far out, and the centre too.", "Densities of states are of both spins, and are converged to about 5%, except beside narrow peaks and in dips. Those at the Fermi level are averaged over about 0.1 eV, so beside a steep edge they take in its tail.", "The rest of the states lies in shells that aren't named, such as most elements' outer s, or in no orbital, as between the atoms. Most metals' empty p shells aren't projected on, so their neighbours' counts and shares take in part of that weight.", "These states are calculated without spin–orbit coupling, which would split Pt 5d."], "values": {"filled_shells": {"Mo 4d": {"electrons_per_atom": 5.1, "centre_eV": -3.42, "lower_mark_eV": -6.5, "upper_mark_eV": -0.6}, "Rh 4d": {"electrons_per_atom": 8.2, "centre_eV": -2.91, "lower_mark_eV": -5.7, "upper_mark_eV": -0.7}, "Pt 5d": {"electrons_per_atom": 8.9, "centre_eV": -4.07, "lower_mark_eV": -6.4, "upper_mark_eV": -1.3}}, "states_at_the_fermi_level_per_eV_per_atom": 0.66, "mean_states_per_eV_per_atom_in_ranges_from_the_fermi_level": {"−1.5 to 0 eV": 0.79, "−0.3 to 0 eV": 0.97, "0 to 0.3 eV": 0.75, "0 to 1.5 eV": 1.05}, "shares_at_the_fermi_level_percent": {"Mo 4d": 40, "Pt 5d": 36, "Rh 4d": 14, "the rest": 10}, "states_at_the_fermi_level_per_eV_per_atom_of_its_element": {"Mo 4d": 1.06, "Rh 4d": 0.74, "Pt 5d": 0.38}}, "structure": {"cell": {"a": 4.578, "b": 5.49, "c": 9.581}, "sites": [["Mo", "2a", 0, 0, 0], ["Mo", "2b", 0.5, 0, 0.3366], ["Rh", "2a", 0, 0, 0.4949], ["Pt", "2b", 0.5, 0, 0.8393], ["Pt", "4d", 0, 0.2435, 0.2527], ["Pt", "4e", 0.5, 0.245, 0.0828]], "relaxed_in": "r²SCAN", "starting_structure": "a calculated one from the Open Quantum Materials Database"}, "ground_state": {"method": "r²SCAN", "program": "our DFT code", "energy_above_hull_meV_per_atom": 69, "magnetic_order": "none"}, "notes_on_the_results": {"notes": ["Within 1.5 eV of the Fermi level the density of states, per eV and atom and averaged over about 0.1 eV, is highest (1.55) at +0.90 eV. Within 1.5 eV of the Fermi level it is lowest (0.59) at −1.00 eV."]}, "run_times": {"this_property": ["Our DFT code, r²SCAN single point with density of states (8 atoms, 8×8×8 k-mesh, 14×14×14 k-mesh for the density of states): 35 s on 16 vCPUs (AMD EPYC)."]}}